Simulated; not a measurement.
{"formula": "GaAlP2", "space_group": "R3m", "property": "point defect", "of": {"defect": "Cr on Ga's site"}, "method": {"name": "r²SCAN supercell at one k-point, searched from several starting structures in PBEsol, corrected for its size, and set against HSE06's band edges", "program": "VASP 6.6.1, with our DFT code for the band edges and the permittivity, and pydefect 0.10.1 for the correction", "known_error": "Twenty-nine levels of Ti to Cu, nearly all in tetrahedral semiconductors, were 0.2 eV from measured ones on average, but both in gaps of over 3.5 eV were 0.8 too high; formation energies were 0.5 eV off for Schottky and Frenkel pairs, nearly all in halides, and a like calculation of neutral oxygen vacancies was 0.8 eV off."}, "notes": ["Charges from +3 to −3 were calculated, in a supercell of 48 atoms whose images lie 10.2 Å apart. There, at one mean-value k-point, away from Γ, VASP relaxed 33 defect structures with PBEsol, and then, with r²SCAN, the best at each charge that the defect held. A relaxation stops, often at its first step in the second functional, once it is predicted to gain under 4 meV more in the first or 8 meV in the second, and that gain is counted. One that runs out of steps may have up to 50 meV left. The size correction (after Kumagai and Oba) uses a static permittivity of 10.4 to 10.5 by axis.", "Only the nearest neighbours are listed, so longer bonds may be left out.", "The remaining notes are on the crystal's structure and ground state.", "The gap in r²SCAN is typically 20 to 30% too narrow, by our tests."], "caution": "Some of these results are doubtful; see the notes after them.", "structure": {"cell": {"a": 3.866, "c": 18.936}, "sites": [["Ga", "3a", 0, 0, 0], ["Al", "3a", 0, 0, 0.4997], ["P", "3a", 0, 0, 0.125], ["P", "3a", 0, 0, 0.6249]], "relaxed_in": "r²SCAN", "starting_structure": "a guess, made by putting other elements into another crystal's structure, and relaxing or resizing it with learned potentials"}, "values": {"host_band_gap_eV": 2.26, "stable_charges": [1, 0, -1, -2], "transition_levels": [{"charges": "+1/0", "above_valence_band_eV": 0.6, "below_conduction_band_eV": 1.66}, {"charges": "0/-1", "above_valence_band_eV": 1.42, "below_conduction_band_eV": 0.85}, {"charges": "-1/-2", "above_valence_band_eV": 2.16, "below_conduction_band_eV": 0.1}], "formation_energy_with_fermi_level_at_valence_band_top_eV": {"+1": 1.03, "0": 1.63, "-1": 3.04, "-2": 5.21}, "formation_energy_with_fermi_level_in_mid_gap_eV": 1.63, "growth_for_these_energies": {"favours_the_defect": "most", "chemical_potentials_from_elements_at_0_K_eV": {"Cr": -1.0, "Ga": -0.91}, "in_equilibrium_with": ["solid AlP from the Materials Project", "solid CrP from the Materials Project"]}, "unpaired_electrons": {"+1": 2, "0": 3, "-1": 4, "-2": 5}, "capture_of_a_carrier": {"charge_before": -1, "captures": "hole", "zero_phonon_line_eV": 1.42, "relaxation_energy_eV": 0.16, "mean_phonon_energy_meV": 36, "huang_rhys_factor": 4.4, "classical_barrier_to_nonradiative_capture_eV": 2.51, "emission_peak_if_radiative_eV": 1.26, "emission_width_at_300_K_eV": 0.23}}, "ground_state": {"method": "r²SCAN", "program": "our DFT code", "energy_above_hull_meV_per_atom": 3, "magnetic_order": "none"}, "notes_on_the_results": {"notes": ["Aligned by the mean electrostatic potential, HSE06's valence-band top lies 0.29 eV below r²SCAN's, and its conduction-band bottom 0.09 eV above r²SCAN's, whose gap is 1.89 eV with the supercell's settings. Unless it is said below, a deep level stays put while those edges move, so its depth changes by that edge's shift.", "At a charge of +1, with two unpaired electrons and 81% of the atoms' spin on one Cr, it has 4 P at 2.32 Å, where Ga had 4 P at 2.37 Å. At a charge of 0, with three unpaired electrons and 86% of the atoms' spin on one Cr, it has 4 P at 2.35 Å, where Ga had 4 P at 2.37 Å. At a charge of −1, with four unpaired electrons and 90% of the atoms' spin on one Cr, it has 4 P at 2.38 to 2.41 Å, where Ga had 4 P at 2.37 Å. At a charge of −2, with five unpaired electrons and 89% of the atoms' spin on one Cr, it has 4 P at 2.40 Å, where Ga had 4 P at 2.37 Å.", "These energies put the crystal 3 meV per atom above its competing phases of other formulas, which is within the functional's error, so it is taken as level with them, which narrows the chemical potentials' range or fixes them.", "At a charge of −1 the defect can capture a hole from the valence-band top, which frees 1.42 eV. The atoms then move, by 1.7 amu^½ Å in mass-weighted distance, and give 0.16 eV to phonons, so the emission peaks at 1.26 eV. Of that relaxation, 0.04 eV is the correction for the cell's size, mostly for the ions' polarisation beyond it. The motion and its forces are only those within the cell. By the forces that set off that motion, the phonons' mean energy is 36 meV, and so the Huang–Rhys factor is 4.4. That makes the band 0.18 eV wide at half its height in the cold, and 0.23 eV at 300 K. The two states' parabolas cross 2.5 eV up, which is the classical barrier to capture without light. Any error in HSE06's gap passes into these energies. Stiff modes rule the phonons' mean energy, so the Huang–Rhys factor is a lower bound. This isn't the light of a transition within Cr's own d or f shells, which wasn't calculated. In our tests in GaN, this method's emission peaks were 0.15 to 0.9 eV too low.", "Where Cr has a partly filled d or f shell, its levels are less sure, since r²SCAN misplaces such a shell. That near the conduction-band bottom, and at so high a charge, (−1/−2) may not lie in the gap at all, given the error of the correction for the cell's size.", "With the Fermi level at the valence-band top, the formation energy is 2.66 eV at a charge of +3. By these runs that charge is never stable, and in a larger cell the defect may not keep it."]}, "run_times": {"this_property": ["Our DFT code, r²SCAN single point (4 atoms, 108 k-points): 4 s on 4 vCPUs (AMD EPYC).", "Our DFT code, HSE06 single point with band energies (4 atoms, 108 k-points, bands at 1 k-point): 13 s on 16 vCPUs (AMD EPYC).", "Our DFT code, r²SCAN single point with band energies (4 atoms, 256 k-points, bands at 4 k-points): 3 s on 4 vCPUs (AMD EPYC).", "Our DFT code, r²SCAN DFPT Γ-point phonons, permittivity and Born charges with their ground state (4 atoms, 196 k-points, further k-points of its own for the field's response): 23 s on 4 vCPUs (AMD EPYC).", "pydefect, finite-size charge corrections, 35 runs: 1 to 3 s each on 4 vCPUs, summing to 64 s.", "Its runs, timed or not, include those on the perfect crystal, and any on an element, but not those behind its hull of competing phases."]}}